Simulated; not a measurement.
{"material": "SrVO₃ on 6H-SiC(000-1)", "family": "contacts to silicon carbide", "design": {"semiconductor": "6H-SiC", "face": "(000-1)", "contact": "SrVO3"}, "name": "SrVO₃ on 6H-SiC(000-1)", "semiconductor": "6H-SiC", "semiconductor_face": "(000-1)", "contact": "SrVO3", "contact_structure": "relaxed from COD 1512117", "contact_space_group": "Pm-3m", "spin": "none, so any magnetic order is left out", "terminating_element": null, "segregated_element": null, "method": "Periodic cells of alternating semiconductor and contact, each with two interfaces and its own orientation of the contact, which takes the strain. The learned potential PET-MAD chose each cell's endings and arrangement. Our DFT code then relaxed all but the semiconductor's middle in r²SCAN (PAW, 480 eV). A barrier joins r²SCAN's Fermi level to the bulk's HSE06 band edges through the electrostatic potential in that middle, with spin–orbit coupling in the valence edge. It is the named face's, and the interface energy is the mean of that face's and the opposite one's. The interface energy is against the bulk semiconductor and the strained contact, whose strain energy is the learned potential's, at the chemical potentials given, which are in the middle of any range that is left free, and against the pure element for any added atoms. That with no reservoir has each cell at the potentials that favour it least, of those that the two crystals allow. A relaxation has settled once its forces are under 0.12 eV/Å and the next step promises under 0.03 eV, or once they are under 0.35 eV/Å and two steps have gained under 0.03 eV.", "check_against_measurements": {"summary": "This method failed its comparison with measurements on such contacts. Against 8 published barriers of cleanly laid or reacted contacts on bare 6H-SiC, it was 0.39 eV off (root mean square), and 0.18 eV too high on average. Seven more, on oxygen-covered 3C-SiC, were 0.71 eV too low. Over all 15, the difference between two contacts was 0.51 eV off, which is worse than the 0.41 eV of predicting none, and had the right sign in only 12 of 23 pairs that differ by 0.2 eV or more. Most compounds, and interface energies, are unchecked. The calculated gaps are 0.11 to 0.14 eV under the measured ones in Hara's thesis (Kyoto University). So these values are this method's, and aren't known to be a real contact's.", "properties": {}}, "notes": ["on this polar face the barrier is rough, as the potential's slope in the semiconductor's middle is followed in a straight line to the face", "every interface is clean and at 0 K; the search lets the outer 3 to 4 Å of each crystal mix, which for a reactive metal can take up most or all of the contact, as that may be only 11 Å thick", "the search is short and can miss the lowest arrangement, and the barriers have no image lowering or band bending", "the k-mesh is shifted to leave out the zone's centre, so states at a band's very edge aren't sampled; a negative barrier means that the Fermi level lies in the band, and its size is rough", "VASP supplied the band edges' small steps from the k-mesh to the true extrema, and the spin–orbit shift", "the search could add or remove outer atoms, so the element that meets the contact needn't be the one that usually ends this face"], "caution": "Some of these results are doubtful; see the notes after them.", "electron_barrier_eV": -0.15, "hole_barrier_eV": 3.06, "hse06_band_gap_eV": 2.91, "interface_energy_J_per_m2": -2.59, "interface_energy_with_no_reservoir_J_per_m2": 4.89, "values_are": "means over the cells", "cells_without_a_result": 0, "barrier_standard_error_eV": 0.27, "barrier_standard_error_is": "from the 0.27 eV by which such a contact's cells usually scatter", "chemical_potentials_against_the_elements_eV": {"Si": -0.36, "C": -0.36, "Sr": -5.05, "V": -5.05, "O": -1.68}, "cells": [{"contact_face": "(111)", "contact_strains_percent": [-1.6, -1.6], "area_angstrom2": 24.6, "formula": "C24O20Si27Sr4V5", "electron_barrier_eV": -0.15, "hole_barrier_eV": 3.06, "interface_energy_J_per_m2": -2.59, "rough_electron_barrier_at_the_opposite_face_eV": 1.84, "k_mesh": [6, 6, 1], "largest_force_eV_per_angstrom": 0.118, "relaxation_settled": true, "thickest_mixed_layer_angstrom": 0.1, "contact_atoms": 29, "contact_atoms_over_3.6_angstrom_from_the_semiconductors": 19, "structure_from_the_learned_potential": {"lattice_angstrom": [[4.615, 2.664, 0.0], [-4.615, 2.664, 0.0], [1.335, -0.649, 35.291]], "species": ["O", "O", "O", "Sr", "V", "O", "O", "O", "Si", "Si", "Si", "C", "C", "C", "Si", "Si", "Si", "C", "C", "C", "Si", "Si", "Si", "C", "C", "C", "Si", "Si", "Si", "C", "C", "C", "Si", "Si", "Si", "C", "C", "C", "Si", "Si", "Si", "C", "C", "C", "Si", "Si", "Si", "C", "C", "C", "Si", "Si", "Si", "C", "C", "C", "Si", "Si", "O", "Si", "O", "O", "O", "O", "V", "O", "O", "O", "Sr", "V", "O", "O", "O", "Sr", "V", "O", "O", "O", "Sr", "V"], "cartesian_positions_angstrom": [[1.508, 3.419, -14.249], [-0.871, 2.318, -14.249], [-0.635, 4.93, -14.252], [1.537, 0.893, -13.842], [-0.001, 3.556, -13.134], [1.204, 4.526, -12.0], [0.233, 2.027, -12.0], [-1.443, 4.118, -12.002], [1.488, 4.457, -10.392], [0.038, 1.818, -10.392], [-1.524, 4.394, -10.393], [-1.538, 0.892, -9.856], [-3.076, 3.556, -9.743], [0.0, 3.556, -9.69], [-1.538, 0.89, -7.912], [1.539, 0.89, -7.867], [0.0, 3.555, -7.844], [1.549, 2.668, -7.246], [-1.541, 2.656, -7.245], [-0.007, 0.01, -7.246], [-1.54, 2.66, -5.352], [-0.003, 0.006, -5.352], [1.546, 2.667, -5.352], [1.538, 0.889, -4.72], [-1.537, 0.889, -4.713], [0.0, 3.553, -4.724], [1.538, 0.888, -2.831], [-1.538, 0.888, -2.831], [0.0, 3.553, -2.831], [0.0, 1.776, -2.204], [1.538, 4.441, -2.204], [-1.538, 4.441, -2.204], [0.0, 1.776, -0.317], [1.538, 4.441, -0.317], [-1.538, 4.441, -0.317], [-1.538, 2.664, 0.307], [0.0, 0.0, 0.307], [1.538, 2.664, 0.307], [-1.538, 2.664, 2.2], [0.0, 0.0, 2.2], [1.538, 2.664, 2.2], [0.0, 1.776, 2.831], [1.538, 4.441, 2.831], [-1.538, 4.441, 2.831], [-0.0, 1.783, 4.714], [1.538, 4.434, 4.709], [-1.534, 4.433, 4.713], [1.532, 0.881, 5.332], [-1.535, 0.88, 5.333], [0.008, 3.561, 5.381], [-3.106, 3.525, 7.192], [3.094, 3.534, 7.193], [0.004, 3.583, 7.272], [-1.543, 2.642, 7.806], [1.562, 2.63, 7.85], [-0.019, 0.053, 7.952], [-1.551, 2.648, 9.626], [1.744, 2.31, 9.639], [-1.248, 4.287, 9.978], [-0.2, 0.342, 10.018], [-3.088, 3.232, 10.055], [0.041, 2.214, 10.148], [2.627, 3.723, 10.178], [-0.119, 0.136, 11.714], [4.413, 2.908, 13.458], [0.54, 4.259, 14.325], [2.867, 2.934, 14.262], [0.568, 1.58, 14.272], [-1.747, 2.917, 14.596], [1.331, 2.914, 15.518], [2.132, 1.584, 16.577], [-0.204, 2.876, 16.591], [2.087, 4.252, 16.59], [4.411, 2.908, 16.789], [-1.742, 2.907, 17.811], [-1.023, 1.543, 18.843], [-3.285, 2.97, 18.835], [-0.92, 4.214, 18.837], [1.334, 2.908, 18.91], [4.41, 2.908, 20.069]]}, "structure_relaxed_in_r2scan": {"lattice_angstrom": [[4.615, 2.664, 0.0], [-4.615, 2.664, 0.0], [1.349, -0.657, 35.31]], "species": ["O", "O", "O", "Sr", "V", "O", "O", "O", "Si", "Si", "Si", "C", "C", "C", "Si", "Si", "Si", "C", "C", "C", "Si", "Si", "Si", "C", "C", "C", "Si", "Si", "Si", "C", "C", "C", "Si", "Si", "Si", "C", "C", "C", "Si", "Si", "Si", "C", "C", "C", "Si", "Si", "Si", "C", "C", "C", "Si", "Si", "Si", "C", "C", "C", "Si", "Si", "O", "Si", "O", "O", "O", "O", "V", "O", "O", "O", "Sr", "V", "O", "O", "O", "Sr", "V", "O", "O", "O", "Sr", "V"], "cartesian_positions_angstrom": [[1.507, 3.407, -14.228], [-0.879, 2.32, -14.231], [-0.627, 4.928, -14.233], [1.54, 0.888, -13.81], [0.001, 3.552, -13.107], [1.205, 4.524, -11.993], [0.238, 2.025, -11.993], [-1.443, 4.112, -11.993], [1.489, 4.452, -10.379], [0.034, 1.815, -10.378], [-1.522, 4.393, -10.379], [-1.538, 0.889, -9.853], [-3.076, 3.553, -9.742], [0.0, 3.553, -9.683], [-1.538, 0.889, -7.909], [1.539, 0.889, -7.866], [0.0, 3.553, -7.841], [1.548, 2.666, -7.236], [-1.542, 2.656, -7.236], [-0.006, 0.008, -7.236], [-1.542, 2.658, -5.351], [-0.004, 0.006, -5.351], [1.545, 2.665, -5.351], [1.538, 0.888, -4.709], [-1.538, 0.888, -4.704], [-0.0, 3.553, -4.716], [1.538, 0.888, -2.831], [-1.538, 0.888, -2.831], [0.0, 3.553, -2.831], [0.0, 1.776, -2.204], [1.538, 4.441, -2.204], [-1.538, 4.441, -2.204], [0.0, 1.776, -0.317], [1.538, 4.441, -0.317], [-1.538, 4.441, -0.317], [-1.538, 2.664, 0.307], [0.0, 0.0, 0.307], [1.538, 2.664, 0.307], [-1.538, 2.664, 2.2], [0.0, 0.0, 2.2], [1.538, 2.664, 2.2], [0.0, 1.776, 2.831], [1.538, 4.441, 2.831], [-1.538, 4.441, 2.831], [-0.004, 1.787, 4.713], [1.535, 4.442, 4.706], [-1.537, 4.442, 4.711], [1.529, 0.888, 5.331], [-1.541, 0.887, 5.332], [0.005, 3.569, 5.375], [-3.114, 3.537, 7.196], [3.09, 3.541, 7.199], [-0.002, 3.595, 7.274], [-1.551, 2.653, 7.797], [1.554, 2.641, 7.844], [-0.026, 0.062, 7.963], [-1.562, 2.664, 9.61], [1.727, 2.331, 9.638], [-1.26, 4.305, 9.992], [-0.211, 0.36, 10.07], [-3.099, 3.248, 10.06], [0.031, 2.241, 10.16], [2.609, 3.742, 10.183], [-0.134, 0.165, 11.741], [4.411, 2.89, 13.505], [0.542, 4.227, 14.346], [2.854, 2.914, 14.288], [0.569, 1.561, 14.317], [-1.743, 2.893, 14.65], [1.337, 2.894, 15.555], [2.143, 1.573, 16.618], [-0.19, 2.862, 16.628], [2.095, 4.237, 16.626], [4.421, 2.894, 16.84], [-1.734, 2.895, 17.863], [-1.008, 1.536, 18.886], [-3.266, 2.952, 18.879], [-0.912, 4.202, 18.882], [1.348, 2.896, 18.96], [4.423, 2.896, 20.111]]}}], "notes_on_the_results": {"notes": ["at electron barriers under 0.04 eV the Fermi level is inside r²SCAN's own conduction band, whose electrons may hold the barrier up", "a negative interface energy may mean that the two crystals gain by reacting, or may come from where a free chemical potential was put in its range. The barrier is that of the arrangements found, and another search could give a different one", "the search could add or remove atoms at the chemical potentials given, as if from a reservoir, and the interface energy includes what that gained; had the two crystals been their only source, with pure elements left over, the same cells would give 4.89 J/m², or less if those elements reacted in turn"]}, "run_times": ["structure search with the learned potential PET-MAD, 2 runs (80 to 143 atoms): 737 to 1,006 s each on 16 vCPUs (AMD EPYC).", "r²SCAN relaxation in our DFT code (80 atoms): 132 s on 16 vCPUs (Intel Xeon).", "r²SCAN single point in our DFT code (80 atoms): 227 s on 16 vCPUs (Intel Xeon)."]}